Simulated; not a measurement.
{"formula": "CuZnIrO4", "space_group": "Imma", "property": "magnetic ground state among collinear orders", "method": {"name": "r²SCAN", "program": "The DFT code, and the DFT code for spin–orbit coupling, in r²SCAN's locally collinear form", "known_error": "On oxides and halides that come out as metals without a U in our tests, it told rightly whether a magnet has a net moment or is an antiferromagnet in 25 of 44, and gave moments to 32 of 38 that have no magnetic order. Its competing phases and elements may have used any of our builds. Put on one zero, their energies agreed within 0.13 meV per atom in nine of ten, but about one magnetic run in fifty ended in another state."}, "notes": ["The moments are spins alone, and a site's is that within a sphere whose radius is about 0.4 of its atom's shortest bond. That holds only a third to three quarters of a 4d or 5d ion's spin.", "A label such as O1 counts that element's sites, in the structure's order.", "The values with spin–orbit coupling rest on a further run, with no atom moved and the spins started along c. All the others leave it out.", "r²SCAN binds monovalent Cu in oxides too weakly against divalent Cu and the metal, by about 0.1 eV for each Cu atom in our test against measurement. So it makes Cu₂O unstable against CuO and Cu, though the real one is stable.", "Without a U, r²SCAN can turn an insulating oxide or halide with moments into a metal.", "The magnetic orders were compared without spin–orbit coupling, which is strong on Ir, and can change which is lowest.", "r²SCAN can give a metal moments that are too large, or that the real one lacks, and can choose the wrong order."], "caution": "Some of these results are doubtful; see the notes after them.", "structure": {"cell": {"a": 5.683, "b": 6.11, "c": 8.94}, "sites": [["Cu", "4c", 0.25, 0.25, 0.25], ["Zn", "4e", 0, 0.25, 0.6604], ["Ir", "4a", 0, 0, 0], ["O", "8h", 0, 0.0314, 0.2246], ["O", "8i", 0.2242, 0.25, 0.9741]], "relaxed_in": "r²SCAN", "starting_structure": "a calculated one from the Alexandria database"}, "values": {"magnetic_order": "antiferromagnetic", "kind_of_order_is_decided_in_this_method": false, "net_moment_μB_per_formula_unit": 0.0, "site_moments_μB": {"Cu": [0.59, -0.59], "Ir": [0.39, -0.39], "O1": [0.16, -0.16, 0.12, -0.12], "O2": [0.11, -0.11]}, "with_spin_orbit": {"sizes_of_spin_moments_μB": {"Cu": 0.62, "Ir": 0.32, "O": {"from": 0.07, "to": 0.16}}}, "without_it_on_the_same_k_points": {"sizes_of_spin_moments_μB": {"Cu": 0.6, "Ir": 0.4, "O": {"from": 0.1, "to": 0.16}}}, "list_of_orders": [{"order": "the ground state's order (spins opposed in none of the Cu–Cu pairs at 2.85 Å, none of the Ir–Ir pairs at 3.05 Å, half of the Cu–Ir pairs at 3.06 Å and all of the Ir–Ir pairs at 5.29 Å)", "energy_meV_per_magnetic_atom": -2.2}, {"order": "Cu opposed to Ir (spins opposed in none of the Cu–Cu pairs at 2.85 Å, none of the Ir–Ir pairs at 3.05 Å, all of the Cu–Ir pairs at 3.06 Å and none of the Ir–Ir pairs at 5.29 Å)", "energy_meV_per_magnetic_atom": -0.9}, {"order": "parallel spins", "energy_meV_per_magnetic_atom": 0}, {"order": "spins opposed in all of the Cu–Cu pairs at 2.85 Å, none of the Ir–Ir pairs at 3.05 Å, half of the Cu–Ir pairs at 3.06 Å and none of the Ir–Ir pairs at 5.29 Å", "energy_meV_per_magnetic_atom": 4.1}]}, "ground_state": {"method": "r²SCAN", "program": "The DFT code, and the DFT code for spin–orbit coupling, in r²SCAN's locally collinear form", "energy_above_hull_meV_per_atom": 86}, "notes_on_the_results": {"notes": ["By their coarse meshes of k-points, the list's energies can be several meV off.", "The magnetic order is undecided, since the lowest states are too close to rank with confidence. One of them has a net moment of 1.9 μB per formula unit, and the values are for another. Spins are parallel out to 2.84 Å, and opposed in half of the Cu–Ir pairs at 3.06 Å. The spins form (001) layers 2.2 Å apart, two up and two down.", "This is the lowest state found from 13 collinear starts. The list's distances and energies, per Cu or Ir atom, are from rougher runs with fewer k-points, on the structure relaxed from parallel spins. With the two compared states relaxed and with the full k-points, this state lies 3.5 meV per Cu or Ir atom below parallel spins. The list leaves out further states, from +3.5 up.", "Spin–orbit coupling takes the ground state's density of states at the Fermi level from 0.20 to 0.09 per eV per atom. The states vary steeply with energy near the Fermi level, so their average can be far from the density at that level itself.", "With spin–orbit coupling, Ir's spin density can point many ways within each atom, and r²SCAN has no unique form for that. The run with it takes the locally collinear form, which follows the spin's direction at each point. The gap and Ir's spin can depend strongly on that choice, and on the code. The projected form, which is the DFT code's default and takes only the spin along one axis, tends to give narrower gaps, and the multicollinear form wider ones. None is known to be the most accurate.", "The integral of the spin density's size, whatever its direction, is 1.78 μB per formula unit with the coupling and 1.80 without it."]}}